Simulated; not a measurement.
{"formula": "NdRh2P2", "space_group": "P4/nmm", "property": "surface energy and work function", "of": {"face": "(0 0 1)", "terminations": ["Nd, with Rh at 1.25 Å beneath it as cut", "P, with 2 Rh at 1.32 Å beneath it as cut"]}, "method": {"name": "r²SCAN on a slab", "program": "our DFT code", "known_error": "In our r²SCAN tests, work functions were 0.2 eV too low on average and up to 0.7 (37 faces of 16 crystals), and five elements' mean surface energies within 21% of measurement; compounds' are untested."}, "notes": ["The surface stress is rough: in our test on one face of a metal, it went from 0.8 to 1.9 N/m with the mesh and the thickness.", "The cut breaks 23.1 Nd–P (3.16 Å), 23.1 Nd–Rh (3.22 Å) and 5.8 Rh–P (2.40 Å) bonds per nm², for the two new faces together.", "The slab's two sides differ, so its energy and stress are their means, and any pair of numbers is in the order of the terminations.", "The slab is bare and stoichiometric. A learned potential (PET-OMat) chose its cut and starting positions, from which r²SCAN relaxed it, with its middle held. A reconstruction may have been missed, and no other thickness was tried.", "The remaining notes are on the crystal's structure and ground state.", "Nd is calculated as trivalent, with its 4f electrons held in the core, so their moment and levels are left out. Its PAW file is pslibrary's, regenerated with an added f projector that was set by agreement with VASP."], "caution": "The crystal's structure or ground state is in some doubt; see the notes after the results.", "structure": {"origin_choice": 2, "cell": {"a": 4.158, "c": 9.539}, "sites": [["Nd", "2c", 0.25, 0.25, 0.2582], ["Rh", "2a", 0.75, 0.25, 0], ["Rh", "2c", 0.25, 0.25, 0.6108], ["P", "2b", 0.75, 0.25, 0.5], ["P", "2c", 0.25, 0.25, 0.862]], "relaxed_in": "r²SCAN", "starting_structure": "a calculated one from the Materials Project", "slab": {"atoms": 20, "thickness_A": 19.1, "surface_cell": {"a": 4.16, "b": 4.16, "gamma": 90.0}}}, "values": {"mean_surface_energy_J_per_m2": 1.69, "work_function_eV": [2.75, 4.81], "mean_tensile_surface_stress_averaged_over_directions_N_per_m": -0.8, "outer_atoms_move_out_from_slab_middle_A": [{"Nd": -0.12}, {"P": -0.33}]}, "ground_state": {"method": "r²SCAN", "program": "our DFT code", "energy_above_hull_meV_per_atom": 8, "magnetic_order_without_4f_moments": "none"}, "notes_on_the_results": {"notes": ["Another cut of this face gives 1.49 J/m², as the mean of its two sides.", "The remaining notes are on the crystal's structure and ground state.", "Learned potentials relaxed some other structures of this formula and put them higher, and DFT didn't calculate them, so one may still be lower."]}, "run_times": {"this_property": ["The learned potential PET-OMat, first guess at the structure, which DFT may not use (10 atoms): 11 s on 4 vCPUs (AMD EPYC).", "The learned potential PET-OMat, screening and relaxations of candidate slabs, 3 runs (at most 112 atoms): from 45 s (1 face) to 4.5 min (13 faces) on 16 vCPUs (AMD EPYC), summing to 6.1 min.", "Our DFT code, r²SCAN relaxation in a fixed cell, 5 runs (cell with vacuum): from 21 s (20 atoms, 81 k-points, 4 steps) to 45 s (40 atoms, 49 k-points, 6 steps) on 16 vCPUs (AMD EPYC), summing to 3.1 min.", "Our DFT code, r²SCAN single point, 9 runs: from 9 s (10 atoms, 1,183 k-points) to 53 s (40 atoms, 100 k-points, cell with vacuum) on 16 vCPUs (AMD EPYC), summing to 4.5 min.", "Together these used 3.7 vCPU-hours.", "These runs were for 5 cuts of its faces together."]}}